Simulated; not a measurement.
{"formula": "TiWCo6", "space_group": "Cmmm", "property": "relaxed structure and formation energy", "method": {"name": "r²SCAN", "program": "dft", "known_error": "On magnetic metals in our tests, it missed measured formation enthalpies by 0.08 eV per atom and volumes by 2% on average. Its competing phases and elements may have used any of our builds. Put on one zero, their energies agreed within 0.13 meV per atom in nine of ten, but about one magnetic run in fifty ended in another state."}, "notes": ["A learned potential took the relaxation's first steps, and DFT finished it. No distortion of lower symmetry was looked for, except any that an order of spins or orbitals brings, so the crystal may be unstable against one.", "The values with spin–orbit coupling rest on a further run, with no atom moved and the spins started along c. All the others leave it out.", "The hull is built from a list of measured and predicted phases of these elements, in the same method. Most of those were relaxed by a learned potential and then loosely by DFT, which in a few left the potential's cell as it was.", "In our tests the cohesive energies of 22 transition metals missed by 0.4 eV per atom on average, and a compound carries its elements' errors in proportion.", "The states at the Fermi level are averaged over about 0.1 eV.", "A label such as Ti1 counts that element's sites, in the structure's order.", "The formation energy is relative to ω-Ti (lower in r²SCAN than its usual form), bcc W and ferromagnetic fcc Co (lower in r²SCAN than its usual form).", "Our list of phases has no other structure of this formula, so none was compared.", "r²SCAN puts the magnetic metals Cr, Fe and Co too low in energy beside many of their compounds, so one that has been made can seem unstable, most of all where that element is among its competing phases. In our tests, the formation energies of CoSb, Co₂P, Zr₂Co, HfCo₂, FeGe, FeSi and Cr₃Si lay about 0.1 to 0.2 eV per atom above measured ones, but those of Pt's alloys with Cr or Fe (CrPt₃, FePt, FePt₃ and Fe₃Pt) lay about as far below.", "r²SCAN can give a metal moments that are too large, or that the real one lacks, and can choose the wrong order."], "values": {"formation_energy_eV_per_atom": -0.012, "energy_above_hull_meV_per_atom": 90, "cohesive_energy_eV_per_atom": 5.14, "band_gap_eV": 0.0, "states_at_fermi_level_per_eV_per_atom": 0.52, "unenhanced_sommerfeld_coefficient_mJ_per_K2_per_mol_of_atoms": 1.22, "density_g_per_cm3": 10.68, "volume_Å3_per_atom": 11.38, "magnetic_order": "ferrimagnetic", "kind_of_order_is_decided_in_this_method": true, "net_moment_μB_per_formula_unit": 3.7, "formation_energy_with_spin_orbit_eV_per_atom": -0.009, "band_gap_with_spin_orbit_eV": 0.0, "states_at_fermi_level_with_spin_orbit_per_eV_per_atom": 0.51, "dimensions_of_bonding": 3, "is_polar": false, "nearest_neighbours_Å": {"Ti–Co": 2.48, "Co–Co": 2.5, "W–Co": 2.51}, "neighbours": {"Ti1 and Ti2": "12 Co at 2.48 to 2.56 Å [cuboctahedron]", "W1 and W2": "12 Co at 2.51 to 2.54 Å [cuboctahedron]", "Co1": "8 Co at 2.51 Å and 4 Ti at 2.56 Å [cuboctahedron]", "Co2 and Co4": "2 Ti at 2.48 to 2.49 Å, 2 W at 2.51 to 2.52 Å and 8 Co at 2.53 Å [cuboctahedron]", "Co3": "8 Co at 2.51 Å and 4 W (2 at 2.53 and 2 at 2.54 Å) [cuboctahedron]", "Co5": "8 Co (2 at 2.51, 2 at 2.53 and 4 at 2.54 Å), 2 W at 2.51 Å and 2 Ti at 2.53 and 2.54 Å [cuboctahedron]", "Co6": "8 Co at 2.50 to 2.54 Å, 3 Ti (1 at 2.52, 1 at 2.53 and 1 at 2.55 Å) and 1 W at 2.52 Å [cuboctahedron]", "Co7": "8 Co at 2.50 to 2.54 Å, 3 W (1 at 2.51 and 2 at 2.53 Å) and 1 Ti at 2.53 Å [cuboctahedron]"}, "shortest_distances_of_other_pairs_Å": {"Ti–W": 3.53, "W–W": 3.58, "Ti–Ti": 3.58}, "lowest_mixture_of_other_formulas": [{"formula": "Co", "share_of_atoms": 0.625}, {"formula": "TiCo", "space_group": "Pm-3m", "share_of_atoms": 0.25, "formation_energy_eV_per_atom": -0.408, "structure_is_from": "the Materials Project"}, {"formula": "W", "share_of_atoms": 0.125}], "energy_above_that_mixture_meV_per_atom": 90}, "structure": {"cell": {"a": 7.156, "b": 10.086, "c": 10.09}, "sites": [["Ti", "4i", 0, 0.2542, 0], ["Ti", "4k", 0, 0, 0.2534], ["W", "4j", 0, 0.2495, 0.5], ["W", "4l", 0, 0.5, 0.2487], ["Co", "2a", 0, 0, 0], ["Co", "2b", 0.5, 0, 0], ["Co", "2c", 0.5, 0, 0.5], ["Co", "2d", 0, 0, 0.5], ["Co", "8n", 0, 0.2507, 0.2513], ["Co", "16r", 0.2515, 0.3758, 0.1251], ["Co", "16r", 0.248, 0.3744, 0.3759]], "relaxed_in": "r²SCAN", "before_relaxation": {"source": "a calculated one from the Alexandria database", "space_group": "Cmmm", "cell": {"a": 7.166, "b": 10.136, "c": 10.144}, "sites": [["Ti", "4i", 0, 0.2504, 0], ["Ti", "4k", 0, 0, 0.2463], ["W", "4j", 0, 0.2495, 0.5], ["W", "4l", 0, 0.5, 0.2465], ["Co", "2a", 0, 0, 0], ["Co", "2b", 0.5, 0, 0], ["Co", "2c", 0.5, 0, 0.5], ["Co", "2d", 0, 0, 0.5], ["Co", "8n", 0, 0.2505, 0.2514], ["Co", "16r", 0.249, 0.375, 0.1256], ["Co", "16r", 0.2489, 0.3749, 0.3758]]}}, "run_times": {"relaxation_and_ground_state": ["The learned potential PET-OMat, first guess at the structure, which DFT may not use (32 atoms): 13 s on 4 vCPUs (AMD EPYC).", "r²SCAN single point (32 atoms, 32 k-points, spin-polarised): 4.5 min on 4 vCPUs (Intel Xeon).", "r²SCAN single point (32 atoms, 144 k-points, spin-polarised, light settings): 15 min on 32 vCPUs (Intel Xeon).", "r²SCAN single point (32 atoms, 144 k-points, spin-polarised, light settings): 2.7 min on 16 vCPUs (Intel Xeon).", "r²SCAN relaxation (32 atoms, 108 k-points, spin-polarised, 6 steps): 70 s on 16 vCPUs (Intel Xeon).", "r²SCAN single point, 90 runs: from 20 s (32 atoms, 144 k-points, light settings) to 16 min (32 atoms, 144 k-points, spin-polarised, light settings) on 16 vCPUs, summing to 4.0 h.", "r²SCAN single point, with its SCF unconverged (32 atoms, 144 k-points, spin-polarised, light settings): 28 min on 16 vCPUs (Intel Xeon).", "r²SCAN single point with band energies (32 atoms, 256 k-points, bands at 133 k-points, spin-polarised): 3.4 min on 16 vCPUs (Intel Xeon).", "r²SCAN single point with density of states (32 atoms, 63 k-points, 504-point k-mesh for the density of states, spin-polarised): 71 s on 16 vCPUs (Intel Xeon).", "r²SCAN+SOC single point with density of states (32 atoms, 63 k-points, 504-point k-mesh for the density of states): 5.2 min on 16 vCPUs (Intel Xeon).", "Together these used 84 vCPU-hours."]}}